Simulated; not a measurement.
{"material": "amorphous Si₆₉Mg₃₁ oxynitride with 50% N", "family": "silicate glasses and oxynitrides", "design": {"base": "Si", "second": "Mg", "second_percent": 31, "third": null, "third_percent": 0, "fourth": null, "fourth_percent": 0, "nitrogen": 50}, "nominal_atomic_percent": {"Mg": 13.18, "N": 28.74, "O": 28.74, "Si": 29.34}, "method": "One cell of this glass, which learned potentials quenched from the melt and DFT then relaxed. One cell's values scatter about the glass's. Springs kept the hot anions from pairing. So fast a quench leaves more disorder than a real glass has, and the composition may really crystallise or unmix. VASP then calculated the cells in r²SCAN+rVV10 at one k-point, without spin. A cell counts as relaxed if no force is over 0.15 eV/Å. A learned potential proposes how the ions follow a strain or a field, and directions in which it slides are pinned. That can leave one cell's modulus a fifth too high. The moduli are Voigt's averages, an upper bound. Neighbours are counted within 1.32 times the cation's usual distance to its three nearest anions, and their means are over the cations. The mean bond length averages each kind of bond's median. The formation energy is from the elements' crystals and molecules, whose runs had their own cutoff and k-meshes, with no correction. The electrons' responses are plain r²SCAN's. The spectrum is of independent electrons on a finer mesh, with the empty bands raised by HSE06's shift. Tauc's line is fitted where α is 30,000 to 200,000 per cm, and no gap is given where it ends well below the cells' lowest transitions. The index is at 633 nm, from ε∞ in a finite field, with that spectrum's dispersion.", "check_against_measurements": {"summary": "Against measurements on dense films and bulk glasses of oxides and oxynitrides, this method's mean error, and its root-mean-square error in a change, were: density 1% low and 5% (45 cases); Young's modulus 18% low and 21% (29 cases); index 1% high and 3% (34 cases); dielectric constant κ 3% low and 37% (76 cases); Tauc gap 13% low and 23% (31 cases, and 1 with no value). Over amorphous materials of all sorts, they were 1% high and 2% for 50 bond lengths, and 1% high and 13% for 53 coordination numbers. No formation energy or thermal conductivity was compared.", "properties": {"density": {"bar": "met", "least_change_taken_as_resolved": "12%"}, "Young's modulus": {"bar": "missed, with an error in a change of 21% (23% among films), against a bar of 11% and 64% for predicting no change", "least_change_taken_as_resolved": "26%"}, "refractive index": {"bar": "missed, with an error in a change of 4.1% among films, against a bar of 3.5% and 19% for predicting no change", "least_change_taken_as_resolved": "7%"}, "dielectric constant κ": {"bar": "missed, with an error in a change of 37% (45% among films), against a bar of 15% and 90% for predicting no change", "least_change_taken_as_resolved": "45%"}, "Tauc gap": {"bar": "missed, with an error in a change of 23%, against a bar of 9% and 39% for predicting no change", "least_change_taken_as_resolved": "26%"}, "mean bond length": {"bar": "missed, with an error in a change of 2.7% among films, against a bar of 2% and 22% for predicting no change", "least_change_taken_as_resolved": "4%"}, "mean coordination number": {"bar": "missed, with an error in a change of 13% (15% among films), against a bar of 10% and 69% for predicting no change", "least_change_taken_as_resolved": "17%"}}}, "atoms_in_the_cell": {"Mg": 13, "N": 30, "O": 28, "Si": 30}, "density_g_per_cm3": 2.772, "youngs_modulus_gpa": 137.471, "mean_coordination": 4.256, "mean_bond_length_angstrom": 1.831, "formation_energy_ev_per_atom": -1.924, "static_dielectric_constant": 8.089, "refractive_index": 1.79, "tauc_gap_ev": 4.979, "bulk_modulus_gpa": 91.89, "shear_modulus_gpa": 54.959, "electronic_dielectric_constant": 3.131, "hse06_gap_between_levels_at_gamma_ev": 4.056, "failures": [], "structure_from_the_learned_potential": {"cubic_cell_side_angstrom": 10.683, "positions_angstrom": {"Mg": [[6.462, 3.375, 5.255], [6.228, 6.272, 8.597], [1.045, 10.573, 3.118], [6.909, 3.07, 1.568], [6.736, 8.358, 3.595], [2.263, 2.386, 4.206], [1.261, 0.066, 6.568], [0.237, 10.521, 10.147], [2.457, 1.675, 0.634], [10.159, 1.883, 8.764], [8.289, 9.02, 9.426], [0.996, 4.109, 10.41], [9.15, 6.303, 8.323]], "N": [[4.876, 8.847, 4.232], [5.447, 7.538, 6.456], [3.208, 6.254, 5.061], [9.665, 6.079, 3.407], [3.77, 2.733, 8.746], [0.355, 2.048, 10.662], [3.117, 5.73, 2.065], [7.227, 1.306, 0.675], [6.72, 9.253, 0.139], [4.043, 8.115, 0.676], [7.834, 3.95, 6.74], [5.222, 10.669, 2.13], [7.751, 7.619, 8.031], [5.547, 1.907, 6.487], [7.276, 9.894, 6.603], [9.751, 3.383, 4.663], [4.576, 10.312, 6.68], [5.381, 4.396, 1.342], [1.638, 7.62, 0.613], [3.938, 0.873, 4.118], [8.817, 0.537, 4.709], [0.248, 5.917, 9.396], [8.394, 8.239, 5.1], [10.25, 3.992, 1.988], [1.828, 4.022, 8.151], [6.3, 0.969, 8.712], [10.158, 9.177, 3.236], [2.708, 1.898, 6.234], [3.346, 5.699, 9.877], [8.464, 2.715, 9.268]], "O": [[10.183, 9.894, 6.659], [4.134, 2.24, 1.721], [2.553, 3.624, 0.704], [10.255, 8.634, 9.873], [9.72, 1.017, 2.25], [7.799, 5.025, 1.509], [3.537, 3.815, 3.495], [1.333, 4.685, 4.119], [1.364, 1.829, 2.451], [9.991, 2.219, 6.724], [5.662, 5.099, 5.072], [6.075, 6.602, 10.508], [6.024, 3.735, 8.687], [0.595, 7.447, 4.958], [7.636, 9.945, 2.568], [2.713, 8.71, 5.992], [6.264, 2.4, 3.41], [0.748, 0.99, 4.788], [6.285, 7.193, 2.049], [7.86, 5.271, 9.172], [9.696, 6.691, 0.798], [2.697, 9.55, 2.597], [8.968, 0.204, 9.421], [1.643, 6.671, 7.211], [4.352, 5.293, 7.454], [10.282, 5.034, 6.967], [1.318, 1.149, 8.284], [2.063, 10.363, 0.281]], "Si": [[10.006, 1.699, 5.111], [0.195, 7.266, 10.469], [0.921, 5.429, 7.936], [2.837, 5.311, 3.66], [8.82, 9.881, 5.833], [4.127, 1.108, 5.843], [5.345, 2.345, 8.242], [2.607, 9.002, 0.954], [6.308, 5.711, 1.229], [5.725, 8.032, 0.599], [5.007, 1.544, 2.886], [4.708, 5.962, 5.96], [4.414, 8.83, 5.842], [6.685, 10.522, 1.246], [9.06, 10.478, 3.141], [3.477, 4.551, 8.722], [3.784, 3.992, 1.718], [9.398, 3.78, 6.322], [2.347, 2.364, 7.813], [4.18, 9.982, 3.278], [1.981, 7.25, 5.746], [10.477, 4.543, 3.646], [7.734, 1.289, 9.741], [3.073, 6.582, 0.571], [6.12, 0.296, 7.145], [9.88, 7.723, 4.121], [7.164, 8.132, 6.603], [7.651, 3.872, 8.452], [10.678, 2.26, 1.585], [9.33, 5.507, 1.791]]}}, "structure_relaxed_by_dft": {"cubic_cell_side_angstrom": 10.668, "positions_angstrom": {"Mg": [[6.458, 3.373, 5.237], [6.21, 6.261, 8.59], [1.031, 10.562, 3.088], [6.912, 3.07, 1.586], [6.732, 8.334, 3.608], [2.247, 2.382, 4.189], [1.272, 0.05, 6.552], [0.246, 10.514, 10.124], [2.458, 1.68, 0.618], [10.139, 1.853, 8.736], [8.294, 9.004, 9.426], [0.963, 4.083, 10.385], [9.141, 6.305, 8.309]], "N": [[4.871, 8.825, 4.233], [5.43, 7.524, 6.459], [3.2, 6.241, 5.054], [9.643, 6.071, 3.402], [3.766, 2.726, 8.739], [0.355, 2.032, 10.635], [3.135, 5.726, 2.056], [7.224, 1.309, 0.691], [6.727, 9.241, 0.142], [4.046, 8.118, 0.676], [7.82, 3.963, 6.736], [5.201, 10.649, 2.119], [7.732, 7.613, 8.032], [5.535, 1.912, 6.488], [7.255, 9.888, 6.593], [9.742, 3.373, 4.659], [4.565, 10.301, 6.668], [5.381, 4.377, 1.328], [1.646, 7.606, 0.607], [3.931, 0.866, 4.115], [8.795, 0.536, 4.697], [0.248, 5.911, 9.391], [8.384, 8.232, 5.1], [10.231, 3.985, 1.982], [1.825, 4.016, 8.155], [6.296, 0.975, 8.709], [10.139, 9.163, 3.225], [2.697, 1.911, 6.225], [3.386, 5.717, 9.84], [8.46, 2.713, 9.255]], "O": [[10.172, 9.896, 6.648], [4.125, 2.235, 1.698], [2.532, 3.635, 0.691], [10.248, 8.63, 9.863], [9.713, 1.009, 2.247], [7.789, 5.017, 1.502], [3.53, 3.798, 3.483], [1.333, 4.676, 4.102], [1.366, 1.831, 2.441], [9.98, 2.217, 6.723], [5.672, 5.104, 5.043], [6.071, 6.599, 10.496], [6.021, 3.736, 8.693], [0.588, 7.424, 4.95], [7.607, 9.926, 2.578], [2.698, 8.704, 5.978], [6.249, 2.391, 3.411], [0.751, 0.985, 4.774], [6.273, 7.176, 2.061], [7.857, 5.277, 9.176], [9.674, 6.696, 0.8], [2.683, 9.524, 2.606], [8.953, 0.199, 9.411], [1.637, 6.67, 7.21], [4.352, 5.25, 7.418], [10.273, 5.027, 6.96], [1.319, 1.126, 8.27], [2.061, 10.353, 0.291]], "Si": [[9.991, 1.686, 5.108], [0.198, 7.259, 10.461], [0.923, 5.423, 7.935], [2.842, 5.303, 3.647], [8.803, 9.873, 5.828], [4.114, 1.117, 5.839], [5.342, 2.347, 8.242], [2.607, 8.989, 0.961], [6.299, 5.699, 1.224], [5.725, 8.028, 0.605], [4.989, 1.538, 2.873], [4.706, 5.953, 5.941], [4.404, 8.817, 5.84], [6.674, 10.509, 1.249], [9.04, 10.461, 3.134], [3.481, 4.541, 8.708], [3.78, 3.986, 1.699], [9.383, 3.778, 6.313], [2.339, 2.356, 7.813], [4.173, 9.957, 3.275], [1.971, 7.236, 5.739], [10.459, 4.537, 3.638], [7.727, 1.294, 9.743], [3.083, 6.577, 0.559], [6.103, 0.301, 7.147], [9.861, 7.715, 4.112], [7.148, 8.123, 6.602], [7.65, 3.879, 8.452], [10.663, 2.251, 1.573], [9.318, 5.501, 1.786]]}}, "run_times": ["melt and quench on the learned potential PET-MAD-S 1.6 (with VASP's single points, to correct its pressure), 6 runs (99 to 103 atoms): 4,529 to 5,302 s each on 4 vCPUs (AMD EPYC).", "r²SCAN+rVV10 relaxation in VASP, 6 runs (99 to 103 atoms): 238 to 382 s each on 16 vCPUs (AMD EPYC, Intel Xeon).", "r²SCAN response to a field in VASP, 4 runs (99 to 103 atoms): 469 to 828 s each on 16 vCPUs (AMD EPYC, Intel Xeon).", "r²SCAN+rVV10 force constants in VASP, 4 runs (99 to 103 atoms): 369 to 522 s each on 16 vCPUs (AMD EPYC, Intel Xeon).", "r²SCAN+rVV10 elastic constants in VASP, 6 runs (99 to 103 atoms): 440 to 801 s each on 16 vCPUs (AMD EPYC, Intel Xeon).", "HSE06 levels in VASP, 4 runs (99 to 103 atoms): 97 to 119 s each on 16 vCPUs (AMD EPYC, Intel Xeon).", "r²SCAN optical spectrum in VASP, 4 runs (99 to 103 atoms): 478 to 696 s each on 16 vCPUs (AMD EPYC)."]}